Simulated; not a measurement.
{"formula": "Cu2ZnZrS4", "space_group": "I-42m", "property": "electronic permittivity and Born charges", "method": {"name": "HSE06 perturbation theory, with the ions held, on the structure from r²SCAN", "program": "dft", "known_error": "In our tests of HSE06 on 19 crystals without moments, the electronic permittivity was typically 2% from the measured one, and at worst 35% too low."}, "notes": ["The indices and the reflectance, at normal incidence, hold well below the gap and above the vibrations, and the polarisability is by Clausius and Mossotti's relation. A single permittivity is a mean over directions, and the single index and the reflectance follow from the mean electronic permittivity. The principal indices are listed lowest first, and the birefringence is their spread.", "Tensors have x along a and y in the plane of a and b, and a Born tensor is that of the atom at its site's listed position, with a row for each direction of the field.", "The structure's stability wasn't tested in HSE06.", "The remaining notes are on the crystal's structure and ground state.", "r²SCAN puts Cu's and Ag's filled d levels too high, so such a compound's gap is typically 0.6 to 1.1 eV too narrow, and can close."], "caution": "Some of these results are doubtful; see the notes after them.", "values": {"electronic_permittivity": 6.85, "refractive_index": 2.62, "principal_refractive_indices": [2.601, 2.601, 2.652], "birefringence": 0.05, "reflectance_below_the_gap": 0.2, "electronic_polarisability_Å3_per_formula_unit": 25.1, "electronic_permittivity_tensor": [[6.77, 0, 0], [0, 6.77, 0], [0, 0, 7.03]], "born_charges_e": [{"site": "Cu", "mean": 0.69, "tensor": [[0.69, 0.07, 0], [-0.07, 0.69, 0], [0, 0, 0.69]]}, {"site": "Zn", "mean": 2.19, "tensor": [[2.48, 0, 0], [0, 2.48, 0], [0, 0, 1.62]]}, {"site": "Zr", "mean": 3.98, "tensor": [[3.99, 0, 0], [0, 3.99, 0], [0, 0, 3.96]]}, {"site": "S", "mean": -1.89, "tensor": [[-1.96, -0.84, 0.39], [-0.84, -1.96, 0.39], [0.43, 0.43, -1.74]]}]}, "structure": {"cell": {"a": 5.475, "c": 10.6}, "sites": [["Cu", "4d", 0, 0.5, 0.25], ["Zn", "2a", 0, 0, 0], ["Zr", "2b", 0, 0, 0.5], ["S", "8i", 0.2421, 0.2421, 0.1317]], "relaxed_in": "r²SCAN", "starting_structure": "a calculated one from the Alexandria database"}, "ground_state": {"method": "r²SCAN", "program": "dft", "energy_above_hull_meV_per_atom": 68, "magnetic_order": "none"}, "notes_on_the_results": {"notes": ["Where the gap without exact exchange is narrow or closed, as it is here, HSE06's electronic permittivity can be far off."]}, "run_times": {"this_property": ["HSE06 single point (8 atoms, 75 k-points): 35 s on 16 vCPUs (Intel Xeon).", "HSE06 DFPT permittivity and Born charges with their ground state (8 atoms, 75 k-points, further k-points of its own for the field's response): 2.1 min on 16 vCPUs (Intel Xeon).", "Together these used 44 vCPU-minutes."]}}